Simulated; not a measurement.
{"formula": "Sr2AgAs", "space_group": "Amm2", "property": "Bader charges", "method": {"name": "r²SCAN+rVV10, with Bader's analysis of the density", "program": "our DFT code", "known_error": "In our tests on over 100 crystals, our DFT code's and VASP's mean charges of an element differed by 0.01 e in the median, and by about 0.3 e at most, in perchlorates, where our DFT code's match a calculation with all the electrons."}, "notes": ["A Bader charge is not an oxidation state: in a salt it's usually smaller, and in an alloy it also counts how the atoms share the space.", "Our own script averages the atoms' charges, and gives any maximum of the density on a bond between two like atoms of a non-metal or metalloid to those atoms.", "Electrons between the atoms, as in an electride, count as an atom's unless the density has a maximum there."], "caution": "The crystal's structure or ground state is in some doubt; see the notes after the results.", "structure": {"cell": {"a": 4.568, "b": 4.344, "c": 11.686}, "sites": [["Sr", "2a", 0, 0, 0], ["Sr", "2b", 0.5, 0, 0.2749], ["Ag", "2a", 0, 0, 0.7092], ["As", "2b", 0.5, 0, 0.5569]], "relaxed_in": "r²SCAN+rVV10", "starting_structure": "a calculated one from the Alexandria database"}, "values": {"mean_charges_e": {"Sr": 1.35, "Ag": -1.04, "As": -1.67}, "mean_basin_volumes_Å3": {"Sr": 21.1, "Ag": 35.4, "As": 38.3}}, "ground_state": {"method": "r²SCAN+rVV10", "program": "our DFT code", "energy_above_hull_meV_per_atom": 111, "magnetic_order": "none"}, "notes_on_the_results": {"notes": ["The remaining notes are on the crystal's structure and ground state.", "The ground state's bands, in r²SCAN+rVV10, touch or overlap only slightly, and that functional can close a real gap."]}, "run_times": {"this_property": ["Our DFT code, r²SCAN+rVV10 single point with Bader charges (4 atoms, 1,920 k-points): 17 s on 16 vCPUs (AMD EPYC)."]}}